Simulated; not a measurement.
{"formula": "YAgSnS3", "space_group": "Pnma", "property": "point defect", "of": {"defect": "Y vacancy"}, "method": {"name": "HSE06 supercell at one k-point, with the atoms held where r²SCAN left them after a search in PBEsol, and corrected for its size", "program": "VASP 6.6.1, with our DFT code for the band gap and the permittivities, and pydefect 0.10.1 for the correction"}, "notes": ["VASP then ran HSE06 on four of the defect's structures and on the perfect cell, with the atoms held. Those are the states that were stable in r²SCAN or might become so, and the hybrid hasn't tested any other charge. The valence-band top is the perfect cell's highest level, moved by r²SCAN's step from its k-point to the true top, and the gap of 1.8 eV is HSE06's by our DFT code. These values leave out spin–orbit coupling, which hardly changes the ground state's gap.", "Only the nearest neighbours are listed, so longer bonds may be left out.", "The remaining notes are on the crystal's structure and ground state.", "r²SCAN puts Cu's and Ag's filled d levels too high, so such a compound's gap is typically 0.6 to 1.1 eV too narrow, and can close."], "caution": "Some of these results are doubtful; see the notes after them.", "structure": {"cell": {"a": 11.89, "b": 3.917, "c": 12.426}, "sites": [["Ag", "4c", 0.1962, 0.25, 0.1043], ["Y", "4c", 0.4881, 0.25, 0.8498], ["Sn", "4c", 0.3314, 0.25, 0.4135], ["S", "4c", 0.0153, 0.25, 0.1938], ["S", "4c", 0.252, 0.25, 0.7967], ["S", "4c", 0.3926, 0.25, 0.05]], "relaxed_in": "r²SCAN", "starting_structure": "a calculated one from the Open Quantum Materials Database"}, "values": {"host_band_gap_eV": 1.81, "stable_charges": null, "transition_levels": [{"charges": "+1/-1", "above_valence_band_eV": null, "below_conduction_band_eV": null}, {"charges": "-1/-3", "above_valence_band_eV": null, "below_conduction_band_eV": null}]}, "ground_state": {"method": "r²SCAN", "program": "our DFT code", "energy_above_hull_meV_per_atom": 49, "magnetic_order": "none"}, "notes_on_the_results": {"notes": ["Charges from +1 to −3 were calculated, in a supercell of 72 atoms whose images lie 11.8 Å apart. There, at one mean-value k-point, away from Γ, VASP relaxed 36 defect structures with PBEsol, and then, with r²SCAN, the best at each charge that the defect held. A relaxation stops, often at its first step in the second functional, once it is predicted to gain under 4 meV more in the first or 8 meV in the second, and that gain is counted. One that runs out of steps may have up to 50 meV left. The size correction (after Kumagai and Oba) uses a static permittivity taken as 13 to 36 by axis. In our DFT code's perturbation theory with r²SCAN a polar vibration is too near zero in frequency to fix the permittivity, and that vibration is taken as real and very soft.", "As the Fermi level rises through the gap, the defect's charge seems to go from +1 to −1, then −3. (+1/−1) isn't settled, and came out 0.35 eV above the valence-band top and 1.46 eV below the conduction-band bottom. It takes more than one electron at once (negative U), and there the charge 0 lies 0.31 eV higher by a hydrogen-like estimate. (−1/−3) isn't settled: at a charge of −2, no state was found that holds its hole, but with a calculated band mass of 1 free-electron masses that would be bound too tightly for a hydrogen-like model. Whatever that state's energy, the charges −1 and −3 cross 0.52 eV above the valence-band top and 1.29 eV below the conduction-band bottom. The charge of −1 may not be stable at all, since the state at a charge of −2 may lie lower.", "Counting from the valence-band top, the study from r²SCAN's energies, in the same gap, has (+1/−1) at 0.28 eV; (−1/−3) unsettled at 0.42 eV.", "At a charge of −3, its 6 nearest S (at first 2.72 to 2.88 Å away) move by up to 0.6 Å outwards and 0.2 Å inwards. At a charge of −1, one S atom nearby moves 1.8 Å, and then has 1 S at 2.10 Å. At a charge of +1, one S atom nearby moves 3.3 Å, into the empty site, and then has 2 S at 2.09 to 2.18 Å.", "At a charge of +1 and −1 at least one starting structure didn't settle, or rearranged the whole cell, and is left out. At a charge of −1 or above, the vacancy's holes can bond the anions around it in many ways. So further starting structures brought those anions together, or moved one towards the empty site. The most promising new structures, if any, were also relaxed in r²SCAN, and count where it finds them clearly lower. A still lower one isn't ruled out."], "on_the_method": {"known_error": "This sort of defect wasn't checked systematically, but donors' levels deeper than 0.1 eV were 0.3 eV from measured ones on average, and anion vacancies' 0.5 eV."}}, "run_times": {"this_property": ["Our DFT code, r²SCAN single point (24 atoms, 20 k-points): 13 s on 4 vCPUs (AMD EPYC).", "Our DFT code, HSE06 single point with band energies (24 atoms, 32 k-points, bands at 2 k-points): 3.8 min on 32 vCPUs (AMD EPYC).", "Our DFT code, r²SCAN single point with band energies (24 atoms, 32 k-points, bands at 4 k-points): 23 s on 4 vCPUs (AMD EPYC).", "Our DFT code, r²SCAN DFPT Γ-point phonons, permittivity and Born charges with their ground state (24 atoms, 40 k-points, further k-points of its own for the field's response): 3.5 min on 16 vCPUs (AMD EPYC).", "Our DFT code, r²SCAN DFPT Γ-point phonons with their ground state (24 atoms, 162 k-points): 3.9 min on 16 vCPUs (AMD EPYC).", "pydefect, finite-size charge corrections, 41 runs: 2 to 4 s each on 4 vCPUs, summing to 97 s.", "Its runs, timed or not, include those on the perfect crystal, and the semilocal search for the defect's structures."]}}